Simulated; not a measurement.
{"formula": "LaRuCuGa2", "space_group": "P4/nmm", "property": "electric field gradients and quadrupole couplings", "method": {"name": "r²SCAN", "program": "dft", "known_error": "In our tests on 74 crystals, 83 quadrupole couplings of various elements lay typically 10% from the measured ones, and within 25% four times in five, though small ones can be far off."}, "notes": ["The gradients are for atoms at rest. Vzz is the tensor's principal value of largest size. A coupling is the size of eQVzz/h, for the isotope's tabulated quadrupole moment Q (Stone, IAEA, INDC(NDS)-0833, 2021). A site's number counts its element's sites in the structure's order."], "caution": "Some of these results are doubtful; see the notes after them.", "values": {"sites": {"La": {"Vzz_1e21_V_per_m2": -3.92, "asymmetry": 0.0, "isotope": "139La", "quadrupole_coupling_size_MHz": 19.5, "highest_NQR_line_MHz": 4.18}, "Ru": {"Vzz_1e21_V_per_m2": 12.1, "asymmetry": 0.0, "isotope": "101Ru", "quadrupole_coupling_size_MHz": 134, "highest_NQR_line_MHz": 40.3}, "Cu": {"Vzz_1e21_V_per_m2": -0.75, "asymmetry": 0.0, "Vzz_axis": "along c (towards a neighbouring Ga)", "isotope": "63Cu", "quadrupole_coupling_size_MHz": 3.99, "highest_NQR_line_MHz": 2.0}, "Ga1": {"Vzz_1e21_V_per_m2": -2.11, "asymmetry": 0.0, "isotope": "69Ga", "quadrupole_coupling_size_MHz": 8.73, "highest_NQR_line_MHz": 4.37}, "Ga2": {"Vzz_1e21_V_per_m2": 1.05, "asymmetry": 0.0, "isotope": "69Ga", "quadrupole_coupling_size_MHz": 4.33, "highest_NQR_line_MHz": 2.17}}}, "structure": {"origin_choice": 2, "cell": {"a": 4.385, "c": 9.718}, "sites": [["La", "2c", 0.25, 0.25, 0.2286], ["Ru", "2a", 0.75, 0.25, 0], ["Cu", "2c", 0.25, 0.25, 0.6225], ["Ga", "2b", 0.75, 0.25, 0.5], ["Ga", "2c", 0.25, 0.25, 0.8786]], "relaxed_in": "r²SCAN", "starting_structure": "a calculated one from the Open Quantum Materials Database"}, "ground_state": {"method": "r²SCAN", "program": "dft", "energy_above_hull_meV_per_atom": 33, "magnetic_order": "none"}, "notes_on_the_results": {"notes": ["At Cu, a coarser mesh of k-points changes the gradient by 8%.", "By Löwdin's projections, Cu's d orbitals hold 9.69 electrons, and dxy + dx²−y² − (dxz + dyz)/2 − dz² is −0.02, with z along the axis of Vzz. These counts move charge from anions to cations, so they compare only between sites with like neighbours, and to about 0.03 electron. A positive imbalance makes Vzz more positive, but uneven p orbitals, which aren't counted, often outweigh it.", "At La, Ru, Ga1 and Ga2, a coarser mesh of k-points may change the gradient by up to a quarter, or by 0.04 × 10²¹ V/m² where it is small."]}, "run_times": {"this_property": ["r²SCAN single point with electric field gradients (10 atoms, 2,028 k-points): 22 s on 16 vCPUs (AMD EPYC).", "r²SCAN single point with electric field gradients (10 atoms, 1,000 k-points): 40 s on 4 vCPUs (AMD EPYC).", "r²SCAN single point (10 atoms, 486 k-points): 32 s on 4 vCPUs (AMD EPYC).", "Together these used 11 vCPU-minutes."]}}